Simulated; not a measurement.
{"formula": "CrVF5", "space_group": "C2/c", "property": "dielectric response", "method": {"name": "r²SCAN+U (U = 1 eV on Cr and 1 eV on V) finite displacements for the vibrations and the Born charges, by forces and Berry phases, and HSE06 perturbation theory for the electronic permittivity, at 0 K, in its magnetic order", "program": "dft", "known_error": "In our tests of this method on magnetic insulators in which HSE06 gave a value, most of them with a U, the electronic permittivity was typically 5% from the measured one (12 crystals, whose mean errors reached 10%), and the static one typically 7% (15, many measured at room temperature, whose mean errors reached 21%)."}, "notes": ["Perturbation theory here doesn't take r²SCAN with spin, so the electronic permittivity is HSE06's, on the same structure.", "The indices and the reflectance, at normal incidence, hold well below the gap and above the vibrations, and the polarisability is by Clausius and Mossotti's relation. A single permittivity is a mean over directions, and the single index and the reflectance follow from the mean electronic permittivity. The principal indices are listed lowest first, and the birefringence is their spread.", "Tensors have x along a and y in the plane of a and b, and a Born tensor is that of the atom at its site's listed position, with a row for each direction of the field. An element's sites are numbered in the structure's order.", "The listed frequencies are harmonic, at Γ and transverse, with each degenerate set given once. Stability away from Γ wasn't calculated.", "The remaining notes are on the crystal's structure and ground state.", "In our tests on five chlorides and bromides, the gap in r²SCAN with a U was up to 1.5 eV too narrow. We have tested no fluoride, whose gap may be several eV too narrow.", "r²SCAN+U can choose the wrong magnetic order, or give one to a crystal that really has none."], "caution": "Some of these results are doubtful; see the notes after them.", "values": {"static_permittivity": 6.62, "electronic_permittivity": 2.44, "ionic_permittivity": 4.18, "refractive_index": 1.56, "principal_refractive_indices": [1.515, 1.574, 1.599], "birefringence": 0.084, "reflectance_below_the_gap": 0.048, "electronic_polarisability_Å3_per_formula_unit": 7.08, "static_permittivity_tensor": [[6.11, 0, -0.36], [0, 6.45, 0], [-0.36, 0, 7.3]], "electronic_permittivity_tensor": [[2.44, 0, 0.07], [0, 2.56, 0], [0.07, 0, 2.33]], "born_charges_e": [{"site": "Cr", "mean": 2.4, "tensor": [[2.7, 0, 0.19], [0, 2.21, 0], [0.34, 0, 2.28]]}, {"site": "V", "mean": 3.51, "tensor": [[3.6, -0.06, 0.44], [-0.07, 3.78, 0.14], [0.5, -0.24, 3.14]]}, {"site": "F1", "mean": -1.16, "tensor": [[-0.77, 0, 0.54], [0, -1.14, 0], [0.55, 0, -1.57]]}, {"site": "F2", "mean": -1.17, "tensor": [[-0.68, -0.29, 0.19], [0.03, -1.83, 0.08], [0.1, 0.45, -1.0]]}, {"site": "F3", "mean": -1.2, "tensor": [[-2.08, -0.15, -0.78], [0.1, -0.6, 0.03], [-0.79, -0.1, -0.92]]}], "infrared_active_frequencies_cm-1": [98, 129, 137, 153, 167, 194, 201, 211, 224, 242, 278, 287, 296, 316, 383, 427, 472, 501, 525, 552, 606], "permittivity_that_each_adds": [0.29, 0.0, 0.58, 0.38, 0.16, 0.08, 0.54, 0.02, 0.23, 0.2, 0.06, 0.08, 0.23, 0.04, 0.01, 0.05, 0.26, 0.04, 0.33, 0.58, 0.02], "other_optical_frequencies_cm-1": [37, 81, 96, 110, 139, 157, 193, 197, 243, 263, 263, 279, 329, 466, 489, 497, 599, 610], "highest_polar_longitudinal_frequency_cm-1": 734}, "structure": {"cell": {"a": 8.603, "b": 6.305, "c": 7.544, "beta": 116.8}, "sites": [["Cr", "4e", 0, 0.4599, 0.25], ["V", "4a", 0, 0, 0], ["F", "4e", 0, 0.1135, 0.25], ["F", "8f", 0.0255, 0.2925, 0.9555], ["F", "8f", 0.2466, 0.0388, 0.6367]], "relaxed_in": "r²SCAN+U (U = 1 eV on Cr and 1 eV on V)", "starting_structure": "a calculated one from the Alexandria database"}, "ground_state": {"method": "r²SCAN+U", "program": "dft", "energy_above_hull_meV_per_atom": 68, "magnetic_order": "antiferromagnetic"}, "notes_on_the_results": {"notes": ["Of the 4.18 that the ions add to the mean permittivity, 0.58 comes from the vibration at 552 cm⁻¹ (kinetic energy 77% F and 15% V), 0.58 from that at 137 cm⁻¹ (51% F and 41% Cr) and 0.54 from that at 201 cm⁻¹ (76% F and 22% Cr). The lowest vibration that adds 0.1 or more is at 98 cm⁻¹ (73% F and 18% V), and adds 0.29. The polar vibrations' mean frequency, weighted by what each adds and taken over inverse squares, is 189 cm⁻¹.", "The lowest optical vibration's kinetic energy is 98% F, and the highest one's 90% F and 10% Cr.", "Where the gap without exact exchange is narrow or closed, as it is here, HSE06's electronic permittivity can be far off.", "The structure's symmetry forbids piezoelectricity.", "For comparison, the crystal was relaxed again and calculated wholly in PBEsol, with a U of 2.8 eV on Cr and 2.4 eV on V. Its volume there is 0.4% larger. Its gap on the k-mesh is then 1.19 eV. That gives a mean electronic permittivity of 2.84 and a static one of 7.25, with the lowest vibration at 41 cm⁻¹. That relaxation, and any run in PBEsol with phonons or Berry phases, count in this record's times, but not in its values.", "The remaining notes are on the crystal's structure and ground state.", "Another structure of this formula, one built by analogy in space group C2/c too but with its atoms arranged differently, lies 12 meV per atom below the crystal."]}, "run_times": {"this_property": ["r²SCAN+U finite-difference Γ-point phonons with their ground state (28 atoms, 120 k-points, spin-polarised): 27 min on 16 vCPUs (Intel Xeon).", "r²SCAN+U single point with Berry-phase polarisation, 22 runs (28 atoms, 150 k-points, spin-polarised): 33 s to 4.4 min each on 16 vCPUs, summing to 59 min.", "HSE06 single point (28 atoms, 24 k-points, spin-polarised): 9.8 min on 16 vCPUs (Intel Xeon).", "HSE06 DFPT permittivity and Born charges with their ground state (28 atoms, 24 k-points, further k-points of its own for the field's response, spin-polarised): 12 min on 32 vCPUs (Intel Xeon).", "PBEsol+U single point, 2 runs (28 atoms, 30 k-points, spin-polarised): 24 to 31 s each on 4 vCPUs (Intel Xeon).", "PBEsol+U single point (28 atoms, 120 k-points, spin-polarised): 25 s on 16 vCPUs (Intel Xeon).", "PBEsol+U search for the lowest filling of the orbitals (28 atoms, 8 k-points, spin-polarised, light settings): 1.9 min on 4 vCPUs (Intel Xeon).", "PBEsol+U relaxation (28 atoms, 30 k-points, spin-polarised, 6 steps): 20 s on 16 vCPUs (Intel Xeon).", "PBEsol+U single point with band energies, 2 runs (28 atoms, 120 k-points, spin-polarised): 45 s (bands at 35 k-points) and 50 s (bands at 84 k-points) on 16 vCPUs (Intel Xeon).", "PBEsol+U DFPT Γ-point phonons, permittivity and Born charges with their ground state (28 atoms, 64 k-points, further k-points of its own for the field's response, spin-polarised): 9.4 min on 16 vCPUs (Intel Xeon).", "Together these used 35 vCPU-hours."]}}